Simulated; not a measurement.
{"formula": "Sr6Pt(CN2)2N3", "space_group": "P2_12_12", "property": "surface energy and band edges", "of": {"face": "(0 1 0)", "terminations": ["N, with C at 0.38 Å, N at 0.75 Å and Sr at 1.15 Å beneath it as cut", "N, with C at 0.38 Å, N at 0.74 Å and Sr at 1.15 Å beneath it as cut"]}, "method": {"name": "r²SCAN on a slab, with HSE06 for the band edges that are marked so", "program": "dft", "known_error": "Magnets with a gap are untested, and on ten faces of other crystals ionisation energies were on average 0.8 eV too low in r²SCAN and 0.4 eV off in HSE06, and up to 1.7 and 1.1 too low."}, "notes": ["The slab was started in the crystal's magnetic order, and no other was tried at the face.", "The cut parts a slightly buckled plane of atoms, and a face that ends in the whole plane can have very different values.", "The cut breaks 26.0 Sr–N (2.71 to 3.19 Å) and 5.2 Sr–C (2.75 Å) bonds per nm², for the two new faces together.", "The slab's two sides differ, so its energy and stress are their means, and any pair of numbers is in the order of the terminations.", "The slab's atoms weren't shaken in DFT, so any distortion that orders the orbitals at the face may have been missed. In our tests with a U on six faces whose ions have a choice of orbitals, shaking lowered two surface energies, by 12 and 23%.", "The slab is bare and stoichiometric. A learned potential (PET-OMat) chose its cut and starting positions, from which r²SCAN relaxed it, with its middle held. A reconstruction may have been missed.", "The values leave out spin–orbit coupling.", "The remaining notes are on the crystal's structure and ground state.", "r²SCAN can choose the wrong magnetic order, or give one to a crystal that really has none."], "caution": "Some of these results are doubtful; see the notes after them.", "values": {"mean_surface_energy_J_per_m2": 0.65, "ionisation_energy_eV": [3.06, 3.03], "electron_affinity_eV": [2.88, 2.85], "ionisation_energy_hse06_eV": [3.3, 3.28], "electron_affinity_hse06_eV": [2.25, 2.22], "mean_tensile_surface_stress_averaged_over_directions_N_per_m": 0.3, "outer_atoms_move_out_from_slab_middle_A": [{"N": -0.43}, {"N": -0.42}]}, "structure": {"cell": {"a": 9.993, "b": 14.636, "c": 3.845}, "sites": [["Sr", "4c", 0.0684, 0.3893, 0.4468], ["Sr", "4c", 0.1, 0.8344, -0.0082], ["Sr", "4c", 0.2439, 0.556, 0.9468], ["Pt", "2a", 0, 0, 0.5201], ["C", "4c", 0.2254, 0.2183, 0.6763], ["N", "2b", 0, 0.5, 0.9404], ["N", "4c", 0.1304, 0.2442, 0.8541], ["N", "4c", 0.1717, 0.6931, 0.4735], ["N", "4c", 0.1818, 0.9413, 0.5246]], "relaxed_in": "r²SCAN", "starting_structure": "a guess, made by putting other elements into another crystal's structure, and relaxing or resizing it with learned potentials", "slab": {"atoms": 128, "thickness_A": 29.3, "surface_cell": {"a": 3.84, "b": 19.99, "gamma": 90.1}}}, "ground_state": {"method": "r²SCAN", "program": "dft", "energy_above_hull_meV_per_atom": 0, "magnetic_order": "antiferromagnetic", "kind_of_order_is_decided_in_this_method": false}, "notes_on_the_results": {"notes": ["Relaxing moves N atoms by up to 1.3 Å, so the values are of a face that has rearranged, and may no longer end as it was cut.", "The remaining notes are on the crystal's structure and ground state.", "The magnetic order is undecided, since the lowest states are too close to rank with confidence.", "In its magnetic order, a distortion shifts atoms by up to 0.02 Å, which is averaged out in the structure that is given.", "The ground state's band edges weren't searched for again with spin–orbit coupling, so its gap with that may be too wide.", "In r²SCAN, a gap as narrow as this crystal's is often half the real one, or less."]}, "run_times": {"this_property": ["The learned potential PET-OMat, first guess at the structure, which DFT may not use (64 atoms): 27 s on 4 vCPUs (AMD EPYC).", "The learned potential PET-OMat, screening and relaxations of candidate slabs, 5 runs: from 14 s (at most 96 atoms) to 18 min (at most 200 atoms, 8 faces) on 16 vCPUs (AMD EPYC), summing to 29 min.", "r²SCAN single point, 13 runs (spin-polarised): from 83 s (64 atoms, 5 k-points, cell with vacuum) to 57 min (192 atoms, 8 k-points, cell with vacuum) on 16 vCPUs, summing to 2.9 h.", "r²SCAN single point, 6 runs (30 k-points, spin-polarised, cell with vacuum): from 27 min (128 atoms) to 2.2 h (192 atoms) on 32 vCPUs (Intel Xeon), summing to 7.2 h.", "r²SCAN relaxation in a fixed cell, 5 runs (spin-polarised, cell with vacuum): from 5.0 min (64 atoms, 12 k-points, 8 steps) to 17 min (128 atoms, 6 k-points, 9 steps) on 16 vCPUs (Intel Xeon), summing to 68 min.", "r²SCAN relaxation in a fixed cell, 4 runs (20 k-points, spin-polarised, cell with vacuum): from 28 min (128 atoms, 6 steps) to 86 min (192 atoms, 9 steps) on 32 vCPUs (Intel Xeon), summing to 4.3 h.", "r²SCAN single point with band energies, 3 runs (spin-polarised): from 74 s (64 atoms, 10 k-points, bands at 1 k-point) to 29 min (128 atoms, 16 k-points, bands at 16 k-points, cell with vacuum) on 16 vCPUs, summing to 32 min.", "HSE06 single point with band energies (64 atoms, 6 k-points, bands at 3 k-points, spin-polarised): 6.1 min on 32 vCPUs (AMD EPYC).", "HSE06 single point (64 atoms, 5 k-points, spin-polarised, cell with vacuum): 11 min on 16 vCPUs (Intel Xeon).", "HSE06 single point, 2 runs (128 atoms, 6 k-points, spin-polarised, cell with vacuum): 31 to 48 min each on 32 vCPUs (Intel Xeon).", "Together these used 497 vCPU-hours.", "These runs were for 4 cuts of its faces together."]}}